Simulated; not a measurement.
{"formula": "V4O3F9", "space_group": "P1", "property": "orbital make-up of the electronic states", "method": {"name": "r²SCAN+U (U = 1 eV on V), with Löwdin's projections of the states", "program": "our DFT code", "known_error": "In our tests on eleven compounds of Cr to Ni, VASP's U, which acts on other orbitals than our DFT code's, gave the d states 1 to 9 points more of the valence edge, in one made the lowest empty state another band's, and moved the d states' centre up by up to 0.4 eV and the anion's p down by up to 0.6 in the five where those were compared, while another choice of orbitals often changes a share by 10 to 60% of itself."}, "notes": ["Our DFT code projects the states on free atoms' orbitals, made orthogonal by Löwdin's method, and our own script averages over energy, so counts and shares are approximate.", "A shell's centre is the mean energy of the middle 80% of its filled states, over all its element's atoms, and its marks are the means around their 10% and 90% points. Its count includes its share of the bonds, so a formally empty shell has one too.", "What a shell has below the lowest energy that is counted, as in the 2s bands of N, O and F, is left out, so its count can be short.", "Energies are from the valence-band top, and states are counted down to −12 eV. A shell may have gaps between its marks, so its centre is a mean and needn't be a level. Weight in a distant band can pull a mark far out, and the centre too.", "The U lowers the filled states of the shell that it acts on and raises the empty ones, so these figures depend on its size.", "The shares of the highest filled and the lowest empty state are means over any states that are degenerate with them. Those within 0.3 eV can differ, since a flatter band nearby can outweigh that state.", "The rest of the states lies in shells that aren't named, such as most elements' outer s, or in no orbital, as between the atoms. Most metals' empty p shells aren't projected on, so their neighbours' counts and shares take in part of that weight.", "The remaining notes are on the crystal's structure and ground state.", "In our tests on five chlorides and bromides, the gap in r²SCAN with a U was up to 1.5 eV too narrow. We have tested no fluoride, whose gap may be several eV too narrow.", "r²SCAN+U can choose the wrong magnetic order, or give one to a crystal that really has none."], "caution": "The crystal's structure or ground state is in some doubt; see the notes after the results.", "values": {"filled_shells": {"V 3d": {"electrons_per_atom": 2.9, "centre_eV": -3.55, "lower_mark_eV": -6.6, "upper_mark_eV": -0.3}, "O 2p": {"electrons_per_atom": 4.6, "centre_eV": -3.99, "lower_mark_eV": -5.9, "upper_mark_eV": -2.7}, "F 2p": {"electrons_per_atom": 5.6, "centre_eV": -4.96, "lower_mark_eV": -6.7, "upper_mark_eV": -3.4}}, "shares_within_0.3_eV_of_the_valence_band_top_percent": {"V 3d": 81, "F 2p": 14, "O 2p": 4, "the rest": 1}, "shares_within_0.3_eV_of_the_conduction_band_bottom_percent": {"V 3d": 87, "F 2p": 9, "O 2p": 3, "the rest": 1}, "shares_of_the_highest_filled_state_percent": {"V 3d": 80, "F 2p": 14, "O 2p": 4, "the rest": 1}, "shares_of_the_lowest_empty_state_percent": {"V 3d": 89, "F 2p": 7, "O 2p": 3, "the rest": 1}}, "structure": {"cell": {"a": 5.121, "b": 5.287, "c": 17.101, "alpha": 88.97, "beta": 81.78, "gamma": 61.18}, "sites": [["V", "1a", 0, 0, 0], ["V", "1a", 0.0047, 0.5281, 0.4982], ["V", "1a", 0.2401, 0.3974, 0.1293], ["V", "1a", 0.2696, 0.8754, 0.6306], ["V", "1a", 0.5294, 0.2969, 0.7506], ["V", "1a", 0.5506, 0.7617, 0.2524], ["V", "1a", 0.767, 0.6456, 0.8753], ["V", "1a", 0.7753, 0.1082, 0.3774], ["O", "1a", 0.3066, 0.6059, 0.6865], ["O", "1a", 0.6739, 0.4643, 0.7935], ["O", "1a", 0.6839, 0.9458, 0.2932], ["O", "1a", 0.8268, 0.8015, 0.4419], ["O", "1a", 0.8648, 0.8229, 0.958], ["O", "1a", 0.8814, 0.5754, 0.1679], ["F", "1a", 0.1876, 0.4205, 0.8361], ["F", "1a", 0.1942, 0.9085, 0.336], ["F", "1a", 0.1991, 0.2171, 0.0393], ["F", "1a", 0.2164, 0.7132, 0.5378], ["F", "1a", 0.2327, 0.2031, 0.5635], ["F", "1a", 0.2497, 0.697, 0.0637], ["F", "1a", 0.3155, 0.0488, 0.1841], ["F", "1a", 0.3328, 0.087, 0.7094], ["F", "1a", 0.348, 0.8718, 0.915], ["F", "1a", 0.3509, 0.3212, 0.4163], ["F", "1a", 0.3745, 0.5309, 0.2118], ["F", "1a", 0.6917, 0.1757, 0.0896], ["F", "1a", 0.701, 0.6924, 0.5906], ["F", "1a", 0.7409, 0.4299, 0.3167], ["F", "1a", 0.7414, 0.9393, 0.8055], ["F", "1a", 0.7911, 0.3506, 0.9446], ["F", "1a", 0.8374, 0.1147, 0.6593], ["F", "1a", 0.8436, 0.2922, 0.4679]], "relaxed_in": "r²SCAN+U (U = 1 eV on V)", "starting_structure": "a calculated one from the Materials Project"}, "ground_state": {"method": "r²SCAN+U", "program": "our DFT code", "energy_above_hull_meV_per_atom": 3, "magnetic_order": "ferrimagnetic", "kind_of_order_is_decided_in_this_method": false}, "notes_on_the_results": {"notes": ["The remaining notes are on the crystal's structure and ground state.", "The magnetic order is undecided, since the lowest states are too close to rank with confidence.", "The electrons with a U may settle in several states, and this is the lowest that a search found in this cell."]}, "run_times": {"this_property": ["Our DFT code, r²SCAN+U single point with density of states (32 atoms, 147 k-points, 624-point k-mesh for the density of states, spin-polarised): 25 min on 16 vCPUs (Intel Xeon)."]}}